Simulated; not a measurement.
{"formula": "Ag2InGaO4", "space_group": "P-3m1", "property": "point defect", "of": {"defect": "Co on Ga's site"}, "method": {"name": "r²SCAN supercell at one k-point, searched from several starting structures in PBEsol, corrected for its size, and set against HSE06's band edges", "program": "VASP 6.6.1, with our DFT code for the band edges and the permittivity, and pydefect 0.10.1 for the correction", "known_error": "Twenty-nine levels of Ti to Cu, nearly all in tetrahedral semiconductors, were 0.2 eV from measured ones on average, but both in gaps of over 3.5 eV were 0.8 too high; formation energies were 0.5 eV off for Schottky and Frenkel pairs, nearly all in halides, and a like calculation of neutral oxygen vacancies was 0.8 eV off."}, "notes": ["Charges from +2 to −2 were calculated, in a supercell of 96 atoms whose images lie 10.8 Å apart. There, at one mean-value k-point, away from Γ, VASP relaxed 21 defect structures with PBEsol, and then, with r²SCAN, the best at each charge that the defect held. A relaxation stops, often at its first step in the second functional, once it is predicted to gain under 4 meV more in the first or 8 meV in the second, and that gain is counted. One that runs out of steps may have up to 50 meV left. The size correction (after Kumagai and Oba) uses a static permittivity of 7.8 to 11.2 by axis.", "An electron that might trap itself beside it wasn't sought. Only the nearest neighbours are listed, so longer bonds may be left out.", "The remaining notes are on the crystal's structure and ground state.", "r²SCAN puts Cu's and Ag's filled d levels too high, so such a compound's gap is typically 0.8 to 1.5 eV too narrow, and can close."], "caution": "Some of these results are doubtful; see the notes after them.", "structure": {"cell": {"a": 3.129, "c": 12.581}, "sites": [["Ag", "2d", "1/3", "2/3", 0.2575], ["In", "1a", 0, 0, 0], ["Ga", "1b", 0, 0, 0.5], ["O", "2d", "1/3", "2/3", 0.0915], ["O", "2d", "1/3", "2/3", 0.4242]], "relaxed_in": "r²SCAN", "starting_structure": "a calculated one from the Open Quantum Materials Database"}, "values": {"stable_charges": null, "transition_levels": null, "formation_energy_with_fermi_level_at_valence_band_top_eV": null, "formation_energy_with_fermi_level_in_mid_gap_eV": null}, "ground_state": {"method": "r²SCAN", "program": "our DFT code", "energy_above_hull_meV_per_atom": 49, "magnetic_order": "none"}, "notes_on_the_results": {"notes": ["The band edges are HSE06's, by our DFT code, 1.8 eV apart. Aligned by the mean electrostatic potential, HSE06's valence-band top lies 0.67 eV below r²SCAN's, and its conduction-band bottom 0.24 eV above r²SCAN's, whose gap is 0.84 eV with the supercell's settings. Unless it is said below, a deep level stays put while those edges move, so its depth changes by that edge's shift.", "The defect's levels aren't settled, since at a charge of −1 a run didn't finish or didn't settle.", "The study goes on without counting those runs of the defect, so none of the numbers below is settled. That leaves no calculated state at a charge of −1, though one there may be stable. It may lie far lower, so any formation energy below may be far too high, and any charge beyond those that were calculated is a guess. The states that are counted give no level in the gap.", "At a charge of 0, it has 6 O at 1.98 Å, where Ga had 6 O at 2.04 Å.", "Formation energy, not settled: 0.40 eV with the Fermi level in mid-gap (0.40 eV at the valence-band top and 0.40 eV at the conduction-band bottom), with chemical potentials, counted from the elements at 0 K, of −2.61 eV for Co and −4.31 eV for Ga, in equilibrium with elemental Ag, solid AgGaO₂ from the Materials Project, solid AgInO₂ from the Materials Project, solid In₂O₃ from the Materials Project and solid AgCoO₂ from the Materials Project. By these energies the crystal can't form from O₂ at 1000 K and 1 bar (−1.10 eV for O), so, of the growths that its competing phases allow, the one that needs the least of that gas is taken, whether or not it is the best. These energies put the crystal 49 meV per atom above its competing phases of other formulas, so it is taken as level with them, which narrows the chemical potentials' range or fixes them.", "At a charge of −1 and −2 at least one starting structure didn't settle, or rearranged the whole cell, and is left out. Where Co has a partly filled d or f shell, its levels are less sure, since r²SCAN misplaces such a shell."]}, "run_times": {"this_property": ["Our DFT code, r²SCAN single point (8 atoms, 144 k-points): 5 s on 4 vCPUs (Intel Xeon 6975P-C).", "Our DFT code, HSE06 single point with band energies (8 atoms, 225 k-points, bands at 2 k-points): 49 s on 16 vCPUs (AMD EPYC).", "Our DFT code, r²SCAN single point with band energies (8 atoms, 225 k-points, bands at 4 k-points): 5 s on 4 vCPUs (Intel Xeon).", "Our DFT code, r²SCAN DFPT Γ-point phonons, permittivity and Born charges with their ground state (8 atoms, 225 k-points, further k-points of its own for the field's response): 2.6 min on 4 vCPUs (Intel Xeon Platinum 8488C).", "pydefect, finite-size charge corrections, 22 runs: 2 to 6 s each on 4 vCPUs, summing to 65 s.", "Its runs, timed or not, include those on the perfect crystal, and any on an element, but not those behind its hull of competing phases."]}}